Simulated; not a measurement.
{"property": "core-level binding energies and their shifts (XPS)", "surface": "bare β-Ga₂O₃(010)", "species": "What this step leaves on the surface.", "step": "Dissociative adsorption, on bare β-Ga₂O₃(010): HfCl₄ dissociates at its bond to Cl", "equation": "HfCl₄ → HfCl₃* + Cl*", "notation": "A star marks what is bound to the surface.", "molecules": ["HfCl₄, hafnium tetrachloride"], "structure_from": "r²SCAN+rVV10 in our DFT code relaxed it, after a search with a learned potential. In that functional the step's energy is -4.58 eV, where a negative one is downhill. That doesn't show that the step occurs, and the product may have lower forms.", "series": ["Core levels after a step on several surfaces: HfCl₄ dissociates at its bond to Cl, changing the surface", "Core levels after a step on bare β-Ga₂O₃(010): MCl₄ dissociates at its bond to Cl, changing the central atom M", "Core levels after a step on bare β-Ga₂O₃(010): HfL₄ dissociates at its bond to L, changing the ligand L"], "slab": "The slab was cut from the bulk crystal, with 6 planes, of which the lowest 2 are held. Its back is bare and relaxed. Here its cell has 48 Ga, 72 O, Hf and 4 Cl in all, on 1.37 nm², which makes 0.73 of the added species per nm². The clean face is metastable, as a rearranged form of a slab of 120 atoms lies about 1.2 eV lower in r²SCAN+rVV10.", "definition": "A binding energy is the energy that takes one electron out of that atom's core shell, with the other electrons relaxed and the nuclei held, as in the main line of an X-ray photoelectron spectrum (XPS). It counts from the clean face's vacuum level, with the substrate's own lines held where they are on the clean face, as spectra are aligned in practice. A measured spectrum counts from the sample's Fermi level, and so lies several eV lower, so it's the distances between the lines here, the substrate's included, that compare with one. A shift is this line less the other, so that a positive one is a higher binding energy. Its initial-state part is the change in the depth of the shell's Kohn–Sham level without a hole, and its final-state part is the rest, which is negative where the hole is better screened. Satellites, multiplets and vibrations are left out.", "method": "Plane-wave PAW DFT in VASP 6.6.1, in r²SCAN, HSE06 and PBEsol, all on that one structure, with a cutoff of 450 eV, real-space projectors, Gaussian smearing of 0.05 eV, the Γ point, and the Coulomb kernel cut off across the vacuum. The PAW files are Ga_d, O, Hf_sv_GW and Cl_GW. Each energy is the difference of two self-consistent total energies, with and without the hole (ΔSCF). The hole is spherical and has no spin, and the rest of the core is frozen. The runs have no spin. The electron leaves the slab. Our own classical correction turns the thin slab, with a hole in every cell, into a thick solid with one hole. It treats the hole as a charge in a layered dielectric (after Komsa and Pasquarello, Phys. Rev. Lett. 110, 095505, 2013), whose permittivity is the slab's own answer to a field in r²SCAN. With a hole the bands' fillings are held, with few or no empty bands, so VASP's warnings of too few bands and of their order are expected. The energy is minimised until a step gains under 3 meV, or for at most 16 steps (twice, if those still gain over 30), in PBEsol from the ground state's orbitals, and then in each other functional from the last one's. That aims at the state which grows out of the ground state, though where the hole pulls an empty level down, electrons can drift into it. Charges are Bader's, from critic2, and count the hole's own. They're only a rough guide to a shift, since a hole makes its atom's basin swell, and the border between two atoms of one element moves easily. So a species' gain of Bader electrons overstates what the hole draws from the slab, most of all where its atom is bonded to the surface. A bond here is a distance within about 0.4 Å of the sum of two covalent radii.", "scale": "The calculation gives only differences, so each functional is made to match one measured line of each element, which no shift depends on: Hf 4f7/2 at 14.2 eV from the Fermi level in hafnium (as given by the X-Ray Data Booklet), with HSE06 made to match r²SCAN on HfCl4 gas instead; Cl 2p3/2 at 207.39 eV in HCl gas (as given by Beach, 1985); Ga 2p3/2 at 1116.4 eV from the Fermi level in gallium (as given by the X-Ray Data Booklet), with HSE06 made to match r²SCAN on GaMe3 gas instead; O 1s at 539.9 eV in H2O gas (as given by Ozaki et al., 2016). ", "known_errors": "Our lab check was on OH, water and small molecules on oxides, half of them on TiO₂. r²SCAN missed 14 measured shifts between two lines of one element in one sample by 0.30 eV on average, or 11% of their mean size (HSE06 by 0.31 eV and PBEsol by 0.29 eV), and by 1.1 at most, and had the right sign in 14 of the 14 of 0.2 eV or more. It missed 4 distances between lines of unlike elements by 0.34 eV on average, or 0.16% (HSE06 by 0.26 eV and PBEsol by 0.53 eV), and by 0.5 at most. That met our own marks. It had no case like this one, with such a species on this sort of substrate, so these values' errors may be larger. A transition metal's own line in a compound is less sure: r²SCAN missed 6 measured shifts of Ti, Cr, Fe and Co between gases by 0.45 eV on average, or 18% (HSE06 by 0.30 eV). The scale of Hf and Ga is set in a metallic crystal, and carries over to other materials less well. On such scales r²SCAN's binding energies of gases were off from measurements by -0.1 to +0.1 eV for Sn, -1.2 to -0.3 eV for Ti, -1.1 to -0.3 eV for Cr, +0.3 to +0.4 eV for Fe and +0.2 to +0.9 eV for Co (at most 0.3%), and no other element was tested. A distance between such a line and another element's has that error too, and shifts between like compounds should be surer. On the molecules by which we chose the PAW files, r²SCAN's shifts differed on average from those of all-electron PySCF, whose whole core relaxes, by 0.04 eV for Hf (2%; 3 molecules; 0.25 eV in the final-state part alone), 0.09 eV for Cl (3%; 7 molecules; 0.03 eV in the final-state part alone), 0.04 eV for Ga (2%; 4 molecules; 0.29 eV in the final-state part alone) and 0.03 eV for O (2%; 8 molecules; 0.05 eV in the final-state part alone). In tests on a few insulators and semiconductors, a line moved by 0.03 eV on average and 0.16 at most with the holes twice as far apart, at the same coverage (21 holes, in PBEsol); by 0.03 eV on average and 0.10 at most with a thicker slab (9 holes, in PBEsol); by 0.01 eV on average and 0.08 at most with a finer k-mesh (15 holes, in PBEsol); by 0.03 eV on average and 0.13 at most with a cutoff of 600 eV and exact projectors (9 holes, in r²SCAN). Between our thin slabs of one compound, the distance of the substrate's own lines from each other varies by up to about 0.4 eV (0.7 in SrTiO₃). No shift of a surface species from a free molecule was checked against measurements, and such a one also has the error of the face's vacuum level. The lines are for this coverage, and include the field of the species in the other cells. In three PBEsol tests outside metals, a quarter of the coverage moved a line by 0.14 to 0.37 eV, or 14 to 27% of the species' change to the vacuum level. A line also depends on its structure: bonds 0.02 Å shorter moved one molecule's Hf 4f by 0.22 eV.", "doubts_on_the_structure": ["Each line's atom is described by its bonds in the structure that was used."], "not_calculated": "The lines of 1 further sort of atom in or beside the species.", "substrate": {"about": "Its own lines are of a hole on one atom near the clean slab's middle, which is only 4 Å under its outermost atoms, moved by their initial-state shifts to the mean of that element's atoms there.", "binding_energy_eV": {"Ga 2p3/2": {"r²SCAN": 1123.11, "HSE06": 1123.21, "PBEsol": 1122.89}, "O 1s": {"r²SCAN": 536.34, "HSE06": 536.29, "PBEsol": 536.42}}, "standard_deviation_of_those_atoms'_levels_in_r²SCAN_eV": {"Ga": 0.11, "O": 0.21}, "electronic_permittivity_in_the_slab's_middle_in_r²SCAN": 3.9, "change_of_the_vacuum_level_from_the_clean_face's_in_r²SCAN_eV": -0.01}, "lines": [{"line": "Hf 4f7/2", "atom": "Hf1", "which_is": "Hf in Cl3Hf, bonded to 3 Cl, and to 2 O of the surface", "atoms_like_it_with_itself": 1, "bond_lengths_ang": {"Cl": [2.31, 2.52, 2.62], "surface O": [1.87, 2.02]}, "height_over_the_clean_face's_outermost_heavy_atom_ang": 1.6, "binding_energy_eV": {"r²SCAN": 22.99, "HSE06": 23.01, "PBEsol": 22.58}, "shifts": [{"from": "free HfCl4's Hf bonded to 4 Cl", "eV": {"r²SCAN": -1.28, "HSE06": -1.26, "PBEsol": -1.31}, "initial-state_part_in_r²SCAN_eV": -0.22, "final-state_part_in_r²SCAN_eV": -1.06}], "in_r²SCAN": {"bader_charge_without_and_with_the_hole_e": [2.44, 2.5], "species'_gain_of_bader_electrons_with_the_hole": 0.5, "correction_for_the_hole's_images_already_included_eV": 2.43}}, {"line": "Cl 2p3/2", "atom": "Cl2", "which_is": "Cl, bonded to 2 Ga of the surface", "atoms_like_it_with_itself": 1, "bond_lengths_ang": {"surface Ga": [2.31, 2.38]}, "height_over_the_clean_face's_outermost_heavy_atom_ang": 1.5, "binding_energy_eV": {"r²SCAN": 205.39, "HSE06": 205.41, "PBEsol": 205.36}, "shifts": [{"from": "free HfCl4's Cl bonded to Hf", "eV": {"r²SCAN": -0.74, "HSE06": -0.74, "PBEsol": -0.78}, "initial-state_part_in_r²SCAN_eV": 0.6, "final-state_part_in_r²SCAN_eV": -1.34}], "in_r²SCAN": {"bader_charge_without_and_with_the_hole_e": [-0.55, 0.09], "species'_gain_of_bader_electrons_with_the_hole": 0.31, "correction_for_the_hole's_images_already_included_eV": 2.34}}, {"line": "Cl 2p3/2", "atom": "Cl3", "which_is": "Cl in Cl3Hf, bonded to Hf, and to Ga of the surface", "atoms_like_it_with_itself": 2, "bond_lengths_ang": {"Hf": [2.52], "surface Ga": [2.36]}, "height_over_the_clean_face's_outermost_heavy_atom_ang": 2.0, "binding_energy_eV": {"r²SCAN": 205.31, "HSE06": 205.36, "PBEsol": 205.27}, "shifts": [{"from": "free HfCl4's Cl bonded to Hf", "eV": {"r²SCAN": -0.82, "HSE06": -0.79, "PBEsol": -0.86}, "initial-state_part_in_r²SCAN_eV": 0.45, "final-state_part_in_r²SCAN_eV": -1.27}], "in_r²SCAN": {"bader_charge_without_and_with_the_hole_e": [-0.62, 0.05], "species'_gain_of_bader_electrons_with_the_hole": 0.3, "range_of_the_like_atoms'_initial-state_shifts_from_this_one_eV": [0.0, 0.06], "correction_for_the_hole's_images_already_included_eV": 2.43}}, {"line": "Cl 2p3/2", "atom": "Cl4", "which_is": "Cl in Cl3Hf, bonded to Hf", "atoms_like_it_with_itself": 1, "bond_lengths_ang": {"Hf": [2.31]}, "height_over_the_clean_face's_outermost_heavy_atom_ang": 3.5, "binding_energy_eV": {"r²SCAN": 205.21, "HSE06": 205.24, "PBEsol": 205.2}, "shifts": [{"from": "free HfCl4's Cl bonded to Hf", "eV": {"r²SCAN": -0.91, "HSE06": -0.91, "PBEsol": -0.94}, "initial-state_part_in_r²SCAN_eV": 0.01, "final-state_part_in_r²SCAN_eV": -0.92}], "in_r²SCAN": {"bader_charge_without_and_with_the_hole_e": [-0.59, 0.13], "species'_gain_of_bader_electrons_with_the_hole": 0.26, "correction_for_the_hole's_images_already_included_eV": 2.65}}, {"line": "Ga 2p3/2", "atom": "Ga5", "which_is": "surface Ga bonded to 3 O, and to Cl of the species", "atoms_like_it_with_itself": 2, "bond_lengths_ang": {"O": [1.75, 1.86, 1.91], "species Cl": [2.27]}, "height_over_the_clean_face's_outermost_heavy_atom_ang": 0.1, "binding_energy_eV": {"r²SCAN": 1123.28, "HSE06": 1123.37, "PBEsol": 1123.07}, "shifts": [{"from": "the substrate's own line", "eV": {"r²SCAN": 0.17, "HSE06": 0.15, "PBEsol": 0.17}, "initial-state_part_in_r²SCAN_eV": 0.26, "final-state_part_in_r²SCAN_eV": -0.09}], "in_r²SCAN": {"bader_charge_without_and_with_the_hole_e": [1.8, 2.16], "range_of_the_like_atoms'_initial-state_shifts_from_this_one_eV": [0.0, 0.15], "correction_for_the_hole's_images_already_included_eV": 2.26}}, {"line": "Ga 2p3/2", "atom": "Ga6", "which_is": "surface Ga bonded to 3 O, and to Cl of the species", "atoms_like_it_with_itself": 2, "bond_lengths_ang": {"O": [1.8, 1.83, 1.86], "species Cl": [2.38]}, "height_over_the_clean_face's_outermost_heavy_atom_ang": -0.1, "binding_energy_eV": {"r²SCAN": 1123.76, "HSE06": 1123.88, "PBEsol": 1123.54}, "shifts": [{"from": "the substrate's own line", "eV": {"r²SCAN": 0.65, "HSE06": 0.66, "PBEsol": 0.64}, "initial-state_part_in_r²SCAN_eV": 0.77, "final-state_part_in_r²SCAN_eV": -0.12}], "in_r²SCAN": {"bader_charge_without_and_with_the_hole_e": [1.82, 2.17], "range_of_the_like_atoms'_initial-state_shifts_from_this_one_eV": [0.0, 0.29], "correction_for_the_hole's_images_already_included_eV": 2.22}}, {"line": "O 1s", "atom": "O7", "which_is": "surface O bonded to 2 Ga, and to Hf of the species", "atoms_like_it_with_itself": 1, "bond_lengths_ang": {"Ga": [1.89, 2.05], "species Hf": [2.02]}, "height_over_the_clean_face's_outermost_heavy_atom_ang": 0.1, "binding_energy_eV": {"r²SCAN": 537.24, "HSE06": 537.23, "PBEsol": 537.27}, "shifts": [{"from": "the substrate's own line", "eV": {"r²SCAN": 0.9, "HSE06": 0.94, "PBEsol": 0.85}, "initial-state_part_in_r²SCAN_eV": 1.11, "final-state_part_in_r²SCAN_eV": -0.21}], "in_r²SCAN": {"bader_charge_without_and_with_the_hole_e": [-1.27, -0.78], "correction_for_the_hole's_images_already_included_eV": 2.29}}, {"line": "O 1s", "atom": "O8", "which_is": "surface O bonded to Ga, and to Hf of the species", "atoms_like_it_with_itself": 1, "bond_lengths_ang": {"Ga": [1.79], "species Hf": [1.87]}, "height_over_the_clean_face's_outermost_heavy_atom_ang": 0.8, "binding_energy_eV": {"r²SCAN": 536.4, "HSE06": 536.38, "PBEsol": 536.5}, "shifts": [{"from": "the substrate's own line", "eV": {"r²SCAN": 0.06, "HSE06": 0.08, "PBEsol": 0.08}, "initial-state_part_in_r²SCAN_eV": 0.1, "final-state_part_in_r²SCAN_eV": -0.04}], "in_r²SCAN": {"bader_charge_without_and_with_the_hole_e": [-1.21, -0.72], "correction_for_the_hole's_images_already_included_eV": 2.36}}, {"line": "Ga 2p3/2", "atom": "Ga9", "which_is": "surface Ga bonded to 5 O", "atoms_like_it_with_itself": 1, "bond_lengths_ang": {"O": [1.85, 1.93, 1.94, 2.05, 2.07]}, "height_over_the_clean_face's_outermost_heavy_atom_ang": -1.7, "binding_energy_eV": {"r²SCAN": 1123.91, "HSE06": 1124.07, "PBEsol": 1123.64}, "shifts": [{"from": "the substrate's own line", "eV": {"r²SCAN": 0.8, "HSE06": 0.85, "PBEsol": 0.75}, "initial-state_part_in_r²SCAN_eV": 0.88, "final-state_part_in_r²SCAN_eV": -0.08}], "in_r²SCAN": {"bader_charge_without_and_with_the_hole_e": [1.93, 2.29], "correction_for_the_hole's_images_already_included_eV": 2.15}}], "agreement_of_the_functionals": {"shifts_whose_sign_they_agree_on": 8, "shifts_whose_sign_they_disagree_on": 0, "other_shifts_within_0.1_eV_of_zero_in_one_or_more": 1, "their_mean_span": "0.05 eV, or 7% of the shifts' mean size"}, "clean_face's_top_atoms'_binding_energies_in_r²SCAN_eV": ["O bonded to 2 Ga, 0.0 Å deep: 535.48", "Ga bonded to 3 O, 0.4 Å deep: 1123.61", "O bonded to 3 Ga, 0.0 Å deep: 536.66", "Ga bonded to 4 O, 0.4 Å deep: 1123.31", "Ga bonded to 6 O, 1.5 Å deep: 1123.10", "O bonded to 4 Ga, 1.7 Å deep: 536.50", "Ga bonded to 4 O, 1.5 Å deep: 1122.93", "O bonded to 3 Ga, 1.7 Å deep: 536.18"], "structure": {"about": "In Å, with z along the outward normal. The atoms with lines are numbered, and the rest of the species and the slab's nearest atoms follow.", "cell_ang": [[11.595, 0.0, 0.0], [-2.913, 11.854, 0.0], [0.0, 0.0, 22.0]], "atoms": ["Hf1 0.00 0.00 0.00", "Cl2 4.32 1.74 -0.09", "Cl3 0.72 2.39 0.36", "Cl4 0.96 -1.05 1.82", "Ga5 -3.48 1.28 -1.56", "Ga6 5.62 2.85 -1.74", "O7 1.34 -0.04 -1.51", "O8 -1.17 -1.19 -0.84", "Ga9 0.35 -0.12 -3.30", "Cl -2.24 1.31 0.35", "O -4.45 -0.16 -1.70", "Ga -1.40 -2.57 -1.96", "O 4.35 4.11 -1.78", "O 7.42 3.06 -1.55", "O 1.48 -0.15 -4.76", "O -2.60 1.70 -3.15", "O 5.66 1.74 -3.23", "Ga 3.11 0.59 -1.69", "O 0.07 1.78 -3.13", "O 0.06 -2.04 -3.18", "O -1.17 -0.30 -4.71", "Ga 0.15 3.14 -1.80", "Ga -2.91 3.60 -3.14", "O 2.99 1.71 -3.15", "O 4.41 -0.66 -1.76", "Ga 0.22 -0.15 -6.23", "O 1.61 4.11 -1.92", "Ga -5.59 -0.20 -3.13", "Ga 5.85 2.76 -4.79", "O -2.64 -2.21 -3.32", "Ga 3.09 0.76 -4.77", "Ga -1.48 -2.27 -4.87", "O -1.32 -4.31 -1.66", "Ga 0.08 2.76 -4.77"]}, "run_times": ["the ground state of a slab in VASP, in PBEsol and then r²SCAN and then HSE06, with its answer to a field (125 atoms): 2,990 s on 16 vCPUs (AMD EPYC).", "a core hole of a slab in VASP, in PBEsol and then r²SCAN and then HSE06, 9 runs (125 atoms): 1,932 to 3,315 s each on 16 vCPUs (AMD EPYC, Intel Xeon)."]}